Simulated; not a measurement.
{"material": "Zr₂Ag on GaN(10-10)", "family": "contacts to nitride semiconductors", "design": {"semiconductor": "GaN", "face": "(10-10)", "contact": "Zr2Ag"}, "name": "Zr₂Ag on GaN(10-10)", "semiconductor": "GaN", "semiconductor_face": "(10-10)", "contact": "Zr2Ag", "contact_structure": "relaxed from COD 1509570", "contact_space_group": "I4/mmm", "spin": "none, so any magnetic order is left out", "terminating_element": null, "segregated_element": null, "method": "Periodic cells of alternating semiconductor and contact, each with two interfaces and its own orientation of the contact, which takes the strain. The learned potential PET-MAD chose each cell's endings and arrangement. Our DFT code then relaxed all but the semiconductor's middle in r²SCAN (PAW, 480 eV). A barrier joins r²SCAN's Fermi level to the bulk's HSE06 band edges through the electrostatic potential in that middle, with spin–orbit coupling in the valence edge. It and the interface energy are means of the cell's two interfaces. The interface energy is against the bulk semiconductor and the strained contact, whose strain energy is the learned potential's, at the chemical potentials given, which are in the middle of any range that is left free, and against the pure element for any added atoms. That with no reservoir has each cell at the potentials that favour it least, of those that the two crystals allow. A relaxation has settled once its forces are under 0.12 eV/Å and the next step promises under 0.03 eV, or once they are under 0.35 eV/Å and two steps have gained under 0.03 eV.", "check_against_measurements": {"summary": "This method failed its comparison with measurements on such contacts. Against published electron barriers of 13 contacts on GaN and AlN, it was 1.16 eV off (root mean square), though studies of n-type and p-type layers differ by more than that among themselves. Within one study, the difference between two contacts was 1.00 eV off, which is worse than the 0.42 eV of predicting none. AlGaN₂, BN, most compounds and interface energies are unchecked. That comparison came before the search was made to favour stoichiometric faces, and a rerun of most of its cases was still worse than predicting none. The calculated gaps of GaN and AlN are 3.15 and 5.61 eV, against a measured 3.43 (Liu et al., MRS Proceedings) and 6.02 (Physical Review B 82, 075208, 2010). So these values are this method's, and aren't known to be a real contact's.", "properties": {}}, "notes": ["every interface is clean and at 0 K; the search lets the outer 3 to 4 Å of each crystal mix, which for a reactive metal can take up most or all of the contact, as that may be only 11 Å thick", "the search is short and can miss the lowest arrangement, and the barriers have no image lowering or band bending", "the k-mesh is shifted to leave out the zone's centre, so states at a band's very edge aren't sampled; a negative barrier means that the Fermi level lies in the band, and its size is rough", "VASP supplied the band edges' small steps from the k-mesh to the true extrema, and the spin–orbit shift", "in choosing the cells, any more or less N than a stoichiometric face has was priced at whichever end of the semiconductor's range of chemical potentials favours it least"], "caution": "Some of these results are doubtful; see the notes after them.", "electron_barrier_eV": 0.84, "hole_barrier_eV": 2.31, "hse06_band_gap_eV": 3.15, "interface_energy_J_per_m2": -0.72, "interface_energy_with_no_reservoir_J_per_m2": -0.5, "values_are": "means over the cells", "cells_without_a_result": 0, "barrier_standard_error_eV": 0.19, "barrier_standard_error_is": "from the 0.27 eV by which such a contact's cells usually scatter", "chemical_potentials_against_the_elements_eV": {"Ga": -0.65, "N": -0.65, "Zr": -0.08, "Ag": -0.16}, "cells": [{"contact_face": "(001)", "contact_strains_percent": [6.2, -2.2], "area_angstrom2": 66.2, "formula": "Ag12Ga63N65Zr30", "electron_barrier_eV": 0.93, "hole_barrier_eV": 2.22, "interface_energy_J_per_m2": -0.84, "rough_electron_barriers_at_the_semiconductors_upper_and_lower_faces_from_the_field_in_its_middle_eV": [0.7, 1.17], "k_mesh": [4, 4, 1], "largest_force_eV_per_angstrom": 0.045, "relaxation_settled": true, "thickest_mixed_layer_angstrom": 2.2, "contact_atoms": 42, "contact_atoms_over_3.6_angstrom_from_the_semiconductors": 18, "structure_from_the_learned_potential": {"lattice_angstrom": [[6.377, 0.0, 0.0], [0.0, 10.388, 0.0], [1.613, 0.203, 36.124]], "species": ["Zr", "Zr", "Zr", "Zr", "Zr", "Zr", "N", "N", "N", "Zr", "Zr", "Zr", "Zr", "Zr", "Zr", "N", "N", "Ga", "Ga", "Ga", "Ga", "Ga", "Ga", "Ga", "N", "N", "Ga", "N", "N", "N", "N", "N", "N", "Ga", "Ga", "Ga", "Ga", "Ga", "N", "Ga", "N", "Ga", "N", "Ga", "N", "Ga", "N", "Ga", "N", "Ga", "N", "Ga", "N", "Ga", "N", "Ga", "N", "Ga", "N", "Ga", "N", "Ga", "N", "Ga", "N", "Ga", "N", "Ga", "N", "Ga", "N", "Ga", "N", "Ga", "N", "Ga", "N", "Ga", "N", "Ga", "N", "Ga", "N", "Ga", "N", "Ga", "N", "Ga", "N", "Ga", "N", "Ga", "N", "Ga", "N", "Ga", "N", "Ga", "N", "Ga", "N", "Ga", "Ga", "Ga", "Ga", "N", "N", "N", "N", "N", "N", "N", "Ga", "Ga", "Ga", "Ga", "N", "Ga", "Ga", "Ga", "N", "N", "N", "N", "Ga", "N", "Ga", "N", "Ga", "Ga", "N", "Ga", "N", "N", "N", "N", "Ga", "N", "Zr", "Ga", "Zr", "Zr", "Zr", "Zr", "Zr", "Ga", "Ag", "Ag", "Ag", "Ag", "Ag", "Ag", "Zr", "Zr", "Zr", "Zr", "Zr", "Zr", "Zr", "Zr", "Zr", "Zr", "Zr", "Zr", "Ag", "Ag", "Ag", "Ag", "Ag", "Ag"], "cartesian_positions_angstrom": [[6.374, 0.126, -13.492], [3.186, 0.124, -13.492], [6.339, 6.488, -13.12], [3.216, 6.492, -13.115], [6.339, 3.385, -13.072], [3.216, 3.385, -13.071], [1.587, 6.67, -11.888], [6.372, -0.129, -11.354], [3.192, -0.129, -11.352], [4.782, 8.751, -11.382], [1.596, 8.728, -11.341], [1.594, 1.348, -10.962], [4.782, 1.34, -10.951], [1.592, 5.077, -10.475], [4.78, 5.008, -10.443], [6.368, 5.64, -9.227], [3.196, 5.639, -9.226], [3.229, 7.699, -9.242], [6.336, 7.701, -9.241], [3.192, 2.511, -9.014], [6.371, 2.51, -9.014], [-0.001, 10.414, -7.45], [6.377, 5.186, -7.328], [3.188, 5.186, -7.328], [6.371, 8.442, -7.405], [3.194, 8.441, -7.406], [3.189, 10.413, -7.45], [3.187, 3.251, -7.245], [0.001, 3.251, -7.245], [4.782, 0.625, -6.473], [1.594, 0.623, -6.476], [1.594, 5.855, -6.449], [4.782, 5.854, -6.446], [1.594, 7.814, -6.467], [4.783, 7.814, -6.453], [4.783, 2.581, -6.381], [1.594, 2.579, -6.381], [4.782, -0.01, -4.595], [4.782, 8.429, -4.612], [4.783, 5.204, -4.591], [4.782, 3.244, -4.578], [1.595, -0.012, -4.597], [1.594, 8.427, -4.62], [1.595, 5.206, -4.592], [1.594, 3.244, -4.578], [3.188, 7.792, -3.682], [3.188, 5.836, -3.682], [3.188, 2.599, -3.682], [3.188, 0.642, -3.682], [6.377, 7.792, -3.682], [6.377, 5.836, -3.682], [6.377, 2.599, -3.682], [6.377, 0.642, -3.682], [6.377, 0.002, -1.841], [6.377, 8.433, -1.841], [6.377, 5.196, -1.841], [6.377, 3.239, -1.841], [3.188, 0.002, -1.841], [3.188, 8.433, -1.841], [3.188, 5.196, -1.841], [3.188, 3.239, -1.841], [4.783, 7.792, -0.92], [4.783, 5.836, -0.92], [4.783, 2.599, -0.92], [4.783, 0.642, -0.92], [1.594, 7.792, -0.92], [1.594, 5.836, -0.92], [1.594, 2.599, -0.92], [1.594, 0.642, -0.92], [1.594, 0.002, 0.92], [1.594, 8.433, 0.92], [1.594, 5.196, 0.92], [1.594, 3.239, 0.92], [4.783, 0.002, 0.92], [4.783, 8.433, 0.92], [4.783, 5.196, 0.92], [4.783, 3.239, 0.92], [6.377, 7.792, 1.841], [6.377, 5.836, 1.841], [6.377, 2.599, 1.841], [6.377, 0.642, 1.841], [3.188, 7.792, 1.841], [3.188, 5.836, 1.841], [3.188, 2.599, 1.841], [3.188, 0.642, 1.841], [3.188, 0.002, 3.682], [3.188, 8.433, 3.682], [3.188, 5.196, 3.682], [3.188, 3.239, 3.682], [6.377, 0.002, 3.682], [6.377, 8.433, 3.682], [6.377, 5.196, 3.682], [6.377, 3.239, 3.682], [1.595, 7.794, 4.588], [1.594, 5.838, 4.602], [1.595, 2.598, 4.589], [1.593, 0.642, 4.608], [4.783, 7.796, 4.59], [4.782, 5.84, 4.598], [4.783, 2.597, 4.589], [4.783, 0.641, 4.61], [4.784, 5.192, 6.415], [1.595, 5.194, 6.422], [1.591, 10.391, 6.436], [4.786, 10.392, 6.441], [1.594, 3.239, 6.443], [4.784, 3.237, 6.442], [1.594, 8.434, 6.441], [4.782, 8.435, 6.446], [3.194, 5.835, 7.345], [6.373, 5.838, 7.346], [3.187, 0.641, 7.364], [0.001, 2.586, 7.337], [3.189, 2.593, 7.339], [6.378, 7.797, 7.337], [3.187, 7.794, 7.335], [0.002, 0.634, 7.384], [6.372, 5.182, 9.15], [3.201, 5.186, 9.153], [3.179, 10.41, 9.194], [6.375, 3.238, 9.193], [3.192, 3.242, 9.203], [0.006, 8.448, 9.203], [3.177, 8.448, 9.203], [0.012, 10.409, 9.235], [1.6, 5.821, 10.036], [1.59, 7.784, 10.067], [4.785, 5.865, 10.09], [4.782, 7.829, 10.072], [4.785, 2.604, 10.096], [4.775, 0.653, 10.118], [1.594, 2.629, 10.113], [1.604, 0.668, 10.144], [4.78, 8.363, 11.947], [4.823, 3.267, 11.964], [1.55, 3.298, 11.981], [4.569, 0.185, 12.026], [1.553, 7.909, 12.017], [1.575, 5.494, 12.111], [1.871, 0.267, 12.086], [4.818, 5.395, 12.137], [0.013, 2.368, 13.095], [3.186, 2.707, 13.168], [0.016, 8.604, 13.206], [3.177, 8.229, 13.246], [3.199, 5.448, 14.348], [4.762, 0.36, 14.847], [1.652, 0.285, 14.85], [4.943, 7.142, 15.346], [4.919, 3.683, 15.397], [1.48, 3.686, 15.406], [1.474, 7.14, 15.414], [0.005, 9.004, 17.006], [0.006, 5.447, 17.22], [0.014, 1.84, 17.03], [3.204, 8.975, 17.002], [3.204, 5.457, 17.227], [3.199, 1.86, 17.03], [4.787, 0.177, 19.182], [4.806, 7.244, 19.153], [4.794, 3.643, 19.045], [1.616, 0.175, 19.18], [1.594, 7.244, 19.146], [1.607, 3.645, 19.044], [3.202, 2.149, 20.92], [3.203, 8.638, 21.258], [3.204, 5.321, 20.907], [0.015, 2.12, 20.884], [0.018, 8.619, 21.32], [0.015, 5.292, 20.863]]}, "structure_relaxed_in_r2scan": {"lattice_angstrom": [[6.377, 0.0, 0.0], [0.0, 10.388, 0.0], [1.62, 0.199, 36.12]], "species": ["Zr", "Zr", "Zr", "Zr", "Zr", "Zr", "N", "N", "N", "Zr", "Zr", "Zr", "Zr", "Zr", "Zr", "N", "N", "Ga", "Ga", "Ga", "Ga", "Ga", "Ga", "Ga", "N", "N", "Ga", "N", "N", "N", "N", "N", "N", "Ga", "Ga", "Ga", "Ga", "Ga", "N", "Ga", "N", "Ga", "N", "Ga", "N", "Ga", "N", "Ga", "N", "Ga", "N", "Ga", "N", "Ga", "N", "Ga", "N", "Ga", "N", "Ga", "N", "Ga", "N", "Ga", "N", "Ga", "N", "Ga", "N", "Ga", "N", "Ga", "N", "Ga", "N", "Ga", "N", "Ga", "N", "Ga", "N", "Ga", "N", "Ga", "N", "Ga", "N", "Ga", "N", "Ga", "N", "Ga", "N", "Ga", "N", "Ga", "N", "Ga", "N", "Ga", "N", "Ga", "Ga", "Ga", "Ga", "N", "N", "N", "N", "N", "N", "N", "Ga", "Ga", "Ga", "Ga", "N", "Ga", "Ga", "Ga", "N", "N", "N", "N", "Ga", "N", "Ga", "N", "Ga", "Ga", "N", "Ga", "N", "N", "N", "N", "Ga", "N", "Zr", "Ga", "Zr", "Zr", "Zr", "Zr", "Zr", "Ga", "Ag", "Ag", "Ag", "Ag", "Ag", "Ag", "Zr", "Zr", "Zr", "Zr", "Zr", "Zr", "Zr", "Zr", "Zr", "Zr", "Zr", "Zr", "Ag", "Ag", "Ag", "Ag", "Ag", "Ag"], "cartesian_positions_angstrom": [[6.372, 0.15, -13.556], [3.193, 0.154, -13.557], [6.332, 6.527, -13.016], [3.233, 6.525, -13.015], [6.344, 3.49, -13.037], [3.224, 3.493, -13.037], [1.593, 6.73, -11.822], [6.383, -0.038, -11.44], [3.181, -0.038, -11.44], [4.782, 8.842, -11.386], [1.594, 8.834, -11.321], [1.594, 1.554, -11.164], [4.783, 1.46, -11.068], [1.594, 5.15, -10.423], [4.781, 4.872, -10.369], [6.341, 5.658, -9.2], [3.222, 5.658, -9.199], [3.185, 7.697, -9.265], [6.379, 7.697, -9.265], [3.134, 2.42, -9.01], [6.431, 2.419, -9.01], [-0.007, 10.447, -7.481], [6.374, 5.173, -7.317], [3.191, 5.173, -7.316], [6.368, 8.44, -7.419], [3.197, 8.44, -7.42], [3.195, 10.447, -7.481], [3.185, 3.244, -7.254], [0.003, 3.244, -7.254], [4.783, 0.623, -6.444], [1.594, 0.618, -6.451], [1.594, 5.861, -6.445], [4.782, 5.858, -6.433], [1.594, 7.828, -6.482], [4.782, 7.824, -6.467], [4.782, 2.57, -6.393], [1.594, 2.569, -6.379], [4.783, -0.01, -4.609], [4.783, 8.427, -4.604], [4.783, 5.202, -4.597], [4.783, 3.246, -4.572], [1.594, -0.012, -4.612], [1.594, 8.425, -4.612], [1.594, 5.207, -4.601], [1.594, 3.249, -4.567], [3.188, 7.792, -3.682], [3.188, 5.836, -3.682], [3.188, 2.599, -3.682], [3.188, 0.642, -3.682], [6.377, 7.792, -3.682], [6.377, 5.836, -3.682], [6.377, 2.599, -3.682], [6.377, 0.642, -3.682], [6.377, 0.002, -1.841], [6.377, 8.433, -1.841], [6.377, 5.196, -1.841], [6.377, 3.239, -1.841], [3.188, 0.002, -1.841], [3.188, 8.433, -1.841], [3.188, 5.196, -1.841], [3.188, 3.239, -1.841], [4.783, 7.792, -0.92], [4.783, 5.836, -0.92], [4.783, 2.599, -0.92], [4.783, 0.642, -0.92], [1.594, 7.792, -0.92], [1.594, 5.836, -0.92], [1.594, 2.599, -0.92], [1.594, 0.642, -0.92], [1.594, 0.002, 0.92], [1.594, 8.433, 0.92], [1.594, 5.196, 0.92], [1.594, 3.239, 0.92], [4.783, 0.002, 0.92], [4.783, 8.433, 0.92], [4.783, 5.196, 0.92], [4.783, 3.239, 0.92], [6.377, 7.792, 1.841], [6.377, 5.836, 1.841], [6.377, 2.599, 1.841], [6.377, 0.642, 1.841], [3.188, 7.792, 1.841], [3.188, 5.836, 1.841], [3.188, 2.599, 1.841], [3.188, 0.642, 1.841], [3.188, 0.002, 3.682], [3.188, 8.433, 3.682], [3.188, 5.196, 3.682], [3.188, 3.239, 3.682], [6.377, 0.002, 3.682], [6.377, 8.433, 3.682], [6.377, 5.196, 3.682], [6.377, 3.239, 3.682], [1.594, 7.791, 4.594], [1.594, 5.836, 4.598], [1.594, 2.596, 4.595], [1.593, 0.64, 4.601], [4.782, 7.794, 4.598], [4.783, 5.838, 4.595], [4.783, 2.594, 4.594], [4.784, 0.638, 4.605], [4.784, 5.19, 6.425], [1.594, 5.191, 6.433], [1.589, 10.387, 6.441], [4.785, 10.387, 6.448], [1.593, 3.235, 6.436], [4.782, 3.234, 6.434], [1.592, 8.43, 6.436], [4.78, 8.431, 6.445], [3.194, 5.833, 7.341], [6.373, 5.836, 7.344], [3.184, 0.635, 7.352], [-0.001, 2.58, 7.345], [3.187, 2.586, 7.345], [6.378, 7.792, 7.351], [3.182, 7.788, 7.35], [0.002, 0.629, 7.376], [6.373, 5.172, 9.17], [3.199, 5.173, 9.172], [3.167, 10.401, 9.204], [6.37, 3.231, 9.179], [3.191, 3.233, 9.185], [0.008, 8.436, 9.201], [3.165, 8.436, 9.202], [0.014, 10.399, 9.25], [1.601, 5.79, 10.038], [1.584, 7.742, 10.086], [4.785, 5.85, 10.095], [4.776, 7.811, 10.068], [4.781, 2.594, 10.094], [4.77, 0.647, 10.095], [1.59, 2.609, 10.106], [1.601, 0.659, 10.142], [4.782, 8.372, 11.922], [4.821, 3.256, 11.949], [1.543, 3.3, 11.954], [4.53, 0.222, 12.013], [1.515, 7.747, 12.048], [1.589, 5.488, 12.153], [1.895, 0.331, 12.158], [4.788, 5.425, 12.17], [0.029, 2.444, 13.08], [3.18, 2.746, 13.151], [0.05, 8.654, 13.133], [3.17, 8.26, 13.19], [3.19, 5.445, 14.356], [4.749, 0.358, 14.788], [1.672, 0.306, 14.876], [5.006, 7.093, 15.244], [4.914, 3.731, 15.439], [1.503, 3.719, 15.456], [1.511, 7.184, 15.414], [0.017, 9.032, 16.987], [0.021, 5.51, 17.242], [0.018, 1.794, 16.982], [3.232, 8.998, 16.973], [3.228, 5.529, 17.217], [3.216, 1.826, 16.986], [4.794, 0.196, 19.172], [4.813, 7.316, 19.16], [4.807, 3.617, 18.969], [1.616, 0.198, 19.16], [1.621, 7.323, 19.139], [1.619, 3.63, 18.96], [3.203, 2.275, 20.987], [3.211, 8.582, 21.309], [3.213, 5.358, 20.876], [0.029, 2.251, 20.944], [0.025, 8.61, 21.35], [0.03, 5.356, 20.829]]}}, {"contact_face": "(101)", "contact_strains_percent": [6.2, 2.3], "area_angstrom2": 66.2, "formula": "Ag12Ga62N64Zr31", "electron_barrier_eV": 0.75, "hole_barrier_eV": 2.4, "interface_energy_J_per_m2": -0.61, "k_mesh": [4, 4, 1], "largest_force_eV_per_angstrom": 0.048, "relaxation_settled": true, "thickest_mixed_layer_angstrom": 3.4, "contact_atoms": 43, "contact_atoms_over_3.6_angstrom_from_the_semiconductors": 15, "structure_from_the_learned_potential": {"lattice_angstrom": [[6.377, 5.194, 0.0], [-6.377, 5.194, 0.0], [1.184, -1.151, 36.412]], "species": ["Zr", "Zr", "Zr", "Ag", "Ag", "Ag", "Zr", "Ga", "Ga", "Zr", "Zr", "Zr", "Zr", "N", "Zr", "Ga", "N", "N", "N", "N", "Zr", "Ga", "Ga", "N", "N", "N", "Ga", "Ga", "N", "Ga", "N", "N", "N", "N", "Ga", "Ga", "Ga", "N", "Ga", "Ga", "N", "N", "Ga", "Ga", "N", "N", "N", "N", "N", "Ga", "Ga", "Ga", "Ga", "Ga", "N", "Ga", "N", "Ga", "N", "Ga", "N", "Ga", "N", "Ga", "N", "Ga", "N", "Ga", "N", "Ga", "N", "Ga", "N", "Ga", "N", "Ga", "N", "Ga", "N", "Ga", "N", "Ga", "N", "Ga", "N", "Ga", "N", "Ga", "N", "Ga", "N", "Ga", "N", "Ga", "N", "Ga", "N", "Ga", "N", "Ga", "N", "Ga", "N", "Ga", "N", "Ga", "N", "Ga", "N", "Ga", "N", "Ga", "N", "Ga", "N", "Ga", "N", "Ga", "Ga", "Ga", "Ga", "N", "N", "N", "N", "N", "N", "N", "Ga", "Ga", "N", "Ga", "Ga", "N", "N", "Zr", "Ga", "N", "Zr", "Zr", "Ga", "Zr", "Zr", "Zr", "Ag", "Ag", "Ag", "Ga", "Zr", "Zr", "Zr", "Zr", "Zr", "Zr", "Ag", "Ag", "Ag", "Zr", "Zr", "Zr", "Zr", "Zr", "Zr", "Ag", "Ag", "Ag", "Zr", "Zr", "Zr"], "cartesian_positions_angstrom": [[3.907, 6.601, -16.506], [-2.292, 4.874, -16.393], [-2.336, 8.489, -16.025], [-4.629, 6.666, -15.593], [1.505, 5.013, -15.643], [0.172, 7.585, -15.012], [-0.79, 2.756, -14.606], [-3.651, 3.239, -14.493], [2.28, 3.272, -13.701], [0.037, 10.119, -13.701], [3.389, 5.915, -13.208], [-3.332, 5.669, -13.175], [0.042, 5.54, -13.092], [0.304, 3.508, -13.023], [-1.749, 8.231, -12.076], [1.312, 8.034, -12.076], [-4.988, 5.704, -12.026], [4.959, 5.35, -11.979], [-1.657, 6.016, -11.964], [1.692, 6.032, -11.951], [-0.031, 2.08, -11.591], [1.603, 5.132, -10.165], [-1.58, 5.139, -10.152], [1.607, 8.425, -10.152], [-1.49, 3.169, -10.158], [1.5, 3.178, -10.134], [-4.767, 5.148, -10.115], [4.776, 5.146, -10.006], [-1.616, 8.406, -10.008], [3.238, 7.769, -9.284], [0.013, 0.686, -9.23], [-3.179, 5.786, -9.238], [0.009, 5.794, -9.228], [3.173, 5.807, -9.222], [-3.274, 7.74, -9.206], [0.03, 7.74, -9.192], [0.005, 2.678, -8.967], [-3.178, 3.212, -7.412], [-3.18, 5.167, -7.367], [3.174, 5.177, -7.355], [3.166, 3.217, -7.375], [0.011, 8.42, -7.377], [0.008, 10.374, -7.34], [0.001, 5.222, -7.333], [-0.004, 3.27, -7.212], [4.779, 5.821, -6.456], [-4.774, 5.824, -6.452], [-1.604, 5.838, -6.451], [1.601, 5.84, -6.442], [-1.6, 7.794, -6.45], [1.61, 7.794, -6.447], [-1.63, 2.585, -6.402], [1.618, 2.586, -6.384], [1.595, 5.2, -4.588], [1.599, 3.244, -4.58], [-1.596, 5.2, -4.593], [-1.603, 3.241, -4.591], [4.782, 5.189, -4.591], [-1.595, 8.429, -4.615], [-4.78, 5.188, -4.59], [1.597, 8.429, -4.614], [0.0, 2.599, -3.682], [0.0, 0.642, -3.682], [-3.188, 2.599, -3.682], [3.188, 5.836, -3.682], [3.188, 2.599, -3.682], [-3.188, 5.836, -3.682], [0.0, 7.792, -3.682], [0.0, 5.836, -3.682], [3.188, 5.196, -1.841], [3.188, 3.239, -1.841], [0.0, 5.196, -1.841], [0.0, 3.239, -1.841], [0.0, 0.002, -1.841], [0.0, 8.433, -1.841], [-3.188, 5.196, -1.841], [-3.188, 3.239, -1.841], [1.594, 2.599, -0.92], [-4.783, 5.836, -0.92], [-1.594, 2.599, -0.92], [4.783, 5.836, -0.92], [-1.594, 7.792, -0.92], [-1.594, 5.836, -0.92], [1.594, 7.792, -0.92], [1.594, 5.836, -0.92], [4.783, 5.196, 0.92], [-1.594, 8.433, 0.92], [1.594, 5.196, 0.92], [1.594, 3.239, 0.92], [-4.783, 5.196, 0.92], [1.594, 8.433, 0.92], [-1.594, 5.196, 0.92], [-1.594, 3.239, 0.92], [3.188, 2.599, 1.841], [-3.188, 5.836, 1.841], [0.0, 2.599, 1.841], [0.0, 0.642, 1.841], [0.0, 7.792, 1.841], [0.0, 5.836, 1.841], [-3.188, 2.599, 1.841], [3.188, 5.836, 1.841], [0.0, 0.002, 3.682], [0.0, 8.433, 3.682], [3.188, 5.196, 3.682], [3.188, 3.239, 3.682], [-3.188, 5.196, 3.682], [-3.188, 3.239, 3.682], [0.0, 5.196, 3.682], [0.0, 3.239, 3.682], [-1.594, 7.799, 4.593], [-1.602, 5.842, 4.601], [1.589, 2.59, 4.583], [-4.784, 5.832, 4.618], [1.594, 7.801, 4.58], [1.601, 5.843, 4.59], [-1.589, 2.594, 4.586], [4.784, 5.831, 4.612], [1.615, 5.186, 6.391], [-1.612, 5.192, 6.41], [4.811, 5.217, 6.44], [-4.8, 5.223, 6.456], [-1.587, 3.248, 6.44], [1.582, 8.458, 6.444], [1.59, 3.244, 6.439], [-1.584, 8.449, 6.477], [0.009, 5.815, 7.246], [3.187, 5.879, 7.337], [0.003, 0.689, 7.361], [3.186, 7.85, 7.32], [0.02, 7.783, 7.332], [-3.19, 5.862, 7.37], [3.174, 2.627, 7.343], [-0.002, 2.669, 7.448], [-3.193, 3.298, 9.158], [3.08, 3.157, 9.217], [0.053, 5.57, 9.322], [-0.244, 0.423, 9.315], [0.137, 7.761, 9.303], [3.271, 5.408, 9.382], [-3.139, 5.449, 9.448], [-1.409, 3.196, 10.071], [-1.58, 8.112, 10.394], [1.409, 2.959, 10.514], [1.748, 7.948, 10.579], [-5.247, 5.376, 11.458], [-0.928, 5.528, 12.025], [-1.36, 1.628, 12.058], [-1.405, 9.478, 12.696], [2.377, 5.396, 12.494], [-3.329, 7.273, 13.001], [-3.192, 3.801, 13.146], [0.334, 3.54, 13.841], [0.429, 7.472, 13.808], [-5.797, 5.521, 14.165], [-1.979, 9.034, 15.168], [-2.093, 1.709, 14.862], [-1.68, 5.632, 14.988], [-4.122, 3.776, 16.088], [2.185, 2.032, 16.027], [1.918, 5.411, 15.796], [-0.472, 3.628, 16.872], [-0.319, 7.335, 17.042], [-0.284, 0.238, 17.023], [3.647, 3.769, 17.998], [-2.825, 1.842, 17.842], [-2.484, 5.601, 18.113], [1.397, 8.907, 19.203], [1.283, 2.006, 18.926], [1.233, 5.44, 18.842]]}, "structure_relaxed_in_r2scan": {"lattice_angstrom": [[6.377, 5.194, 0.0], [-6.377, 5.194, 0.0], [1.506, -1.105, 36.314]], "species": ["Zr", "Zr", "Zr", "Ag", "Ag", "Ag", "Zr", "Ga", "Ga", "Zr", "Zr", "Zr", "Zr", "N", "Zr", "Ga", "N", "N", "N", "N", "Zr", "Ga", "Ga", "N", "N", "N", "Ga", "Ga", "N", "Ga", "N", "N", "N", "N", "Ga", "Ga", "Ga", "N", "Ga", "Ga", "N", "N", "Ga", "Ga", "N", "N", "N", "N", "N", "Ga", "Ga", "Ga", "Ga", "Ga", "N", "Ga", "N", "Ga", "N", "Ga", "N", "Ga", "N", "Ga", "N", "Ga", "N", "Ga", "N", "Ga", "N", "Ga", "N", "Ga", "N", "Ga", "N", "Ga", "N", "Ga", "N", "Ga", "N", "Ga", "N", "Ga", "N", "Ga", "N", "Ga", "N", "Ga", "N", "Ga", "N", "Ga", "N", "Ga", "N", "Ga", "N", "Ga", "N", "Ga", "N", "Ga", "N", "Ga", "N", "Ga", "N", "Ga", "N", "Ga", "N", "Ga", "N", "Ga", "Ga", "Ga", "Ga", "N", "N", "N", "N", "N", "N", "N", "Ga", "Ga", "N", "Ga", "Ga", "N", "N", "Zr", "Ga", "N", "Zr", "Zr", "Ga", "Zr", "Zr", "Zr", "Ag", "Ag", "Ag", "Ga", "Zr", "Zr", "Zr", "Zr", "Zr", "Zr", "Ag", "Ag", "Ag", "Zr", "Zr", "Zr", "Zr", "Zr", "Zr", "Ag", "Ag", "Ag", "Zr", "Zr", "Zr"], "cartesian_positions_angstrom": [[3.735, 6.462, -16.375], [-2.933, 4.518, -16.492], [-2.261, 8.495, -15.767], [-4.706, 6.811, -15.588], [1.473, 4.749, -15.71], [0.871, 7.737, -15.414], [-0.755, 2.764, -14.639], [-3.42, 3.234, -14.087], [2.202, 3.343, -13.56], [0.062, 10.044, -13.735], [3.436, 5.86, -13.147], [-3.38, 5.788, -13.186], [0.039, 5.695, -13.245], [0.222, 3.656, -13.007], [-1.738, 8.272, -12.043], [1.347, 8.002, -12.021], [-4.984, 5.747, -11.971], [4.965, 5.368, -11.898], [-1.653, 6.074, -12.023], [1.654, 5.998, -11.972], [-0.066, 2.091, -11.673], [1.597, 5.14, -10.196], [-1.573, 5.162, -10.213], [1.608, 8.439, -10.111], [-1.49, 3.192, -10.16], [1.509, 3.197, -10.121], [-4.775, 5.171, -10.112], [4.784, 5.163, -9.968], [-1.607, 8.428, -9.958], [3.245, 7.79, -9.286], [0.02, 0.702, -9.182], [-3.169, 5.802, -9.24], [0.006, 5.808, -9.233], [3.162, 5.832, -9.208], [-3.274, 7.754, -9.211], [0.031, 7.75, -9.183], [0.009, 2.693, -9.006], [-3.174, 3.227, -7.394], [-3.174, 5.18, -7.387], [3.169, 5.189, -7.367], [3.167, 3.23, -7.357], [0.015, 8.431, -7.351], [0.012, 10.385, -7.342], [-0.001, 5.224, -7.359], [-0.002, 3.275, -7.222], [4.778, 5.828, -6.446], [-4.767, 5.831, -6.443], [-1.6, 5.846, -6.449], [1.595, 5.846, -6.438], [-1.6, 7.8, -6.453], [1.614, 7.799, -6.449], [-1.623, 2.594, -6.412], [1.613, 2.594, -6.395], [1.593, 5.201, -4.599], [1.599, 3.245, -4.574], [-1.595, 5.2, -4.606], [-1.602, 3.243, -4.584], [4.781, 5.191, -4.6], [-1.595, 8.431, -4.604], [-4.779, 5.19, -4.599], [1.598, 8.432, -4.602], [0.0, 2.599, -3.682], [0.0, 0.642, -3.682], [-3.188, 2.599, -3.682], [3.188, 5.836, -3.682], [3.188, 2.599, -3.682], [-3.188, 5.836, -3.682], [0.0, 7.792, -3.682], [0.0, 5.836, -3.682], [3.188, 5.196, -1.841], [3.188, 3.239, -1.841], [0.0, 5.196, -1.841], [0.0, 3.239, -1.841], [0.0, 0.002, -1.841], [0.0, 8.433, -1.841], [-3.188, 5.196, -1.841], [-3.188, 3.239, -1.841], [1.594, 2.599, -0.92], [-4.783, 5.836, -0.92], [-1.594, 2.599, -0.92], [4.783, 5.836, -0.92], [-1.594, 7.792, -0.92], [-1.594, 5.836, -0.92], [1.594, 7.792, -0.92], [1.594, 5.836, -0.92], [4.783, 5.196, 0.92], [-1.594, 8.433, 0.92], [1.594, 5.196, 0.92], [1.594, 3.239, 0.92], [-4.783, 5.196, 0.92], [1.594, 8.433, 0.92], [-1.594, 5.196, 0.92], [-1.594, 3.239, 0.92], [3.188, 2.599, 1.841], [-3.188, 5.836, 1.841], [0.0, 2.599, 1.841], [0.0, 0.642, 1.841], [0.0, 7.792, 1.841], [0.0, 5.836, 1.841], [-3.188, 2.599, 1.841], [3.188, 5.836, 1.841], [0.0, 0.002, 3.682], [0.0, 8.433, 3.682], [3.188, 5.196, 3.682], [3.188, 3.239, 3.682], [-3.188, 5.196, 3.682], [-3.188, 3.239, 3.682], [0.0, 5.196, 3.682], [0.0, 3.239, 3.682], [-1.592, 7.799, 4.604], [-1.6, 5.844, 4.588], [1.587, 2.587, 4.594], [-4.782, 5.832, 4.601], [1.595, 7.802, 4.595], [1.601, 5.847, 4.577], [-1.588, 2.594, 4.604], [4.78, 5.834, 4.597], [1.611, 5.185, 6.397], [-1.604, 5.186, 6.419], [4.808, 5.225, 6.45], [-4.8, 5.225, 6.465], [-1.585, 3.246, 6.438], [1.587, 8.463, 6.437], [1.594, 3.247, 6.42], [-1.578, 8.456, 6.462], [0.012, 5.827, 7.238], [3.18, 5.881, 7.342], [0.0, 0.692, 7.335], [3.185, 7.853, 7.335], [0.022, 7.784, 7.341], [-3.185, 5.854, 7.36], [3.178, 2.615, 7.319], [0.014, 2.673, 7.475], [-3.19, 3.332, 9.164], [3.071, 3.083, 9.194], [0.108, 5.584, 9.332], [-0.272, 0.5, 9.33], [0.184, 7.76, 9.304], [3.214, 5.369, 9.378], [-3.085, 5.491, 9.454], [-1.373, 3.197, 9.988], [-1.583, 8.131, 10.344], [1.405, 2.951, 10.524], [1.787, 7.971, 10.597], [-5.245, 5.374, 11.457], [-0.953, 5.556, 12.022], [-1.458, 1.53, 11.932], [-1.376, 9.339, 12.702], [2.384, 5.337, 12.549], [-3.331, 7.205, 12.953], [-3.196, 3.776, 13.248], [0.226, 3.531, 13.765], [0.468, 7.417, 13.865], [-5.838, 5.487, 14.138], [-2.008, 8.951, 15.15], [-2.168, 1.555, 14.814], [-1.668, 5.707, 15.027], [-4.116, 3.766, 16.11], [2.125, 1.98, 15.928], [1.82, 5.308, 15.854], [-0.609, 3.525, 16.765], [-0.283, 7.349, 17.121], [-0.381, 0.212, 17.001], [3.617, 3.765, 17.895], [-3.068, 1.616, 17.943], [-2.404, 5.658, 18.054], [1.507, 9.022, 19.145], [1.239, 2.012, 18.776], [0.964, 5.202, 18.984]]}}], "notes_on_the_results": {"notes": ["in cell 2 one or more of the contact's atoms have at least four N neighbours, as in their nitride, which the mixed layer's thickness can miss; the barrier is that of this reacted interface", "in all of its cells the two crystals have mixed, so the interface isn't abrupt: the barrier there is that of the mixed layer found, and not of the contact's own crystal and face, and the interface energy includes the heat of that reaction, as far as this thin cell and short search let it go", "the search could add or remove atoms at the chemical potentials given, as if from a reservoir, and the interface energy includes what that gained; had the two crystals been their only source, with pure elements left over, the same cells would give −0.50 J/m², or less if those elements reacted in turn"]}, "run_times": ["structure search with the learned potential PET-MAD, 2 runs (169 to 170 atoms): 674 to 912 s each on 16 vCPUs (AMD EPYC).", "r²SCAN relaxation in our DFT code, 2 runs (169 to 170 atoms): 418 to 493 s each on 16 vCPUs (Intel Xeon).", "r²SCAN single point in our DFT code (170 atoms): 1,449 s on 16 vCPUs (Intel Xeon).", "r²SCAN single point in our DFT code (169 atoms): 286 s on 16 vCPUs (Intel Xeon)."]}